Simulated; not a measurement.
{"subject": "Diffusion of one Na adatom on TiN(111), with a full layer of O in the places of the next N", "series": ["Adatoms on TiN(111), with a full layer of O in the places of the next N, in which the adatom changes"], "substrate": "The cell has Ti₄₈N₃₆O₂₄ and one adatom, in 10.35 × 10.35 Å at 120°, and is 24.7 Å high. The slab was cut from the bulk crystal, with 7 atomic layers, of which 4 are Ti. The lowest 3 are held at the bulk's places. A held layer of O covers its back. Its lattice constants are r²SCAN+rVV10's. The full, ordered layer is an idealised ending. The clean slab was relaxed in each semilocal method, also from one random shake, which found nothing lower by over 0.02 eV.", "method": {"r²SCAN+rVV10": "Plane-wave PAW in the DFT code, with a cutoff of 570 eV (the middle of a smooth one), 3 × 3 k-points centred on Γ, Gaussian smearing of 0.15 eV extrapolated to zero, and a dipole correction. Sites and saddles were run without spin, unless a test of each found a lower magnetic state. Each site and saddle is converged to 0.03 eV/Å on DFT's own forces, and each saddle's DFT curvature along its path is negative or nearly zero, unless a doubt says otherwise. Forces had an SCF tolerance of 1e-6 eV an atom, which is looser than the default. Each energy had the default, and the program's search for lower electronic states.", "rev-vdW-DF2": "Converged in the same way in the same cell, with a cutoff of 510 eV. Its points began at r²SCAN+rVV10's, and it had no search of its own for other sites or paths.", "RPBE": "Converged in the same way in the same cell, with a cutoff of 510 eV. Its points began at r²SCAN+rVV10's, and it had no search of its own for other sites or paths.", "search": "The learned potential PET-MAD-S v1.6.0, corrected to this case's 18 r²SCAN+rVV10 points, proposed the structures. From 6 unlike places it found 2 sites and traced 2 paths between sites. Exchange with the surface's atoms isn't covered. Every energy here is DFT's, but which sites a saddle joins, and the stability of each point in other directions, rest on that corrected potential.", "left_out": "The energies have no zero-point or thermal part, and no spin–orbit coupling. The cell is neutral, and the surface has no defects but those named."}, "known_errors": ["Against 87 measured barriers on flat faces, mostly of metals, r²SCAN+rVV10's median error is 26% (0.08 eV), more often too high than too low, which misses our mark of 20%. Between cases that share an adatom or a substrate and differ by over 0.1 eV, it has the right order in 169 of 186 pairs, with a mean error of 47% of the mean difference. The measurements have errors too, and those of different laboratories sometimes differ severalfold. Only 9 of them aren't on metals (Ge(001), Si(001), TiO2(110), graphene), and there the median error is 31% (0.09 eV), or 26% in PBEsol.", "Against 26 measured adsorption energies of metal atoms, nearly all on metals, r²SCAN+rVV10's median error is 26% (0.53 eV; always guessing the measured median gives 15%), and it binds too strongly in 21. That misses our mark of 10%.", "A harder search from other starts, begun on another potential, was made for 19 random cases of this sort (4 slower ones, on the less symmetric faces above all, had not ended, and may do worse). It changed 1 of 18 barriers by over 0.03 eV (+0.12 eV), and 3 more had a value in only one of the searches. Rearranged structures are only met by chance, and it met one over 0.1 eV below the usual search's lowest in 4 of those cases. In one its lowest site was 0.1 eV (3%) lower.", "Thicker or wider slabs of this sort weren't tried with an adatom."], "meanings": "An adsorption energy is from the clean slab and the free atom, and is negative where the atom binds. A barrier for hopping is the highest saddle on the lowest route that was found from the adatom's lowest site to a copy of it, less that site's energy. A structure counts as rearranged, and not as a site, if an atom of the slab has left its place, or if the adatom lies over 2 Å below where it would touch the slab from above (by covalent radii).", "energies_eV": {"barrier for hopping, in the easiest direction": {"r²SCAN+rVV10": 0.15, "rev-vdW-DF2": 0.135, "RPBE": 0.121}, "adsorption energy": {"r²SCAN+rVV10": -2.993, "rev-vdW-DF2": -2.872, "RPBE": -2.554}}, "agreement_between_methods": ["The barrier for hopping spans 0.029 eV among these 3 methods, or 21% of their mean size.", "The adsorption energy spans 0.439 eV among these 3 methods, or 16% of their mean size.", "They agree on the sign of each energy that more than one of them gives."], "rates_per_second": {"about": "At 25, 100, 250 and 400 °C, for crossing one copy of that saddle from the site that its barrier counts from, by transition-state theory with no tunnelling or recrossing. Every method takes r²SCAN+rVV10's prefactors, which treat the adatom alone, on a held slab, as a quantum harmonic oscillator. The prefactors haven't been checked against measurements, and an error of 0.1 eV in a barrier changes a rate 49-fold at 25 °C and 5.6-fold at 400 °C.", "hopping, in the easiest direction": {"prefactor": "3.6e12, 3.6e12, 3.5e12, 3.5e12 (from vibrations of 4.1, 4.1 and 7.0 THz at the site, and 4.5 and 7.3 THz across the saddle)", "note": "The barrier is under 3 kT from 250 °C in rev-vdW-DF2 and RPBE, and from 400 °C in r²SCAN+rVV10. The motion is then no longer by separate hops, and the rate is only a scale.", "r²SCAN+rVV10": "1.0e10, 3.4e10, 1.3e11, 2.7e11", "rev-vdW-DF2": "1.9e10, 5.3e10, 1.8e11, 3.5e11", "RPBE": "3.2e10, 8.3e10, 2.4e11, 4.4e11", "fastest_over_slowest": "3.1, 2.5, 1.9, 1.6"}}, "routes_in_r²SCAN+rVV10": {"barrier for hopping, in the easiest direction": "Routes of this height span the whole plane. On the corrected potential one of them has 2 moves, of 1.7 and 1.6 Å, and advances by (-2.6, -1.5) Å."}, "sites_and_saddles_in_r²SCAN+rVV10": {"lowest site": {"nearest_neighbours_A": "3 O at 2.32, 2 Ti at 3.17, 1 Ti at 3.18", "height_over_the_clean_slab's_outermost_atom_A": 1.65, "most_displaced_atom_of_the_slab": "Ti, by 0.08 Å", "adatom's_Bader_charge_e": 0.92, "adatom's_Hirshfeld_moment_muB": 0.0, "change_in_the_work_function_eV": -1.86, "atoms_around_the_adatom_A": "Na 0.00 0.00 0.00; O 0.84 -1.46 -1.59; O -1.69 0.00 -1.59; O 0.84 1.47 -1.59; Ti -0.87 -1.50 -2.66; Ti 1.74 0.00 -2.66; Ti -0.87 1.51 -2.66; O -1.72 -2.98 -1.64; O 3.44 0.00 -1.64; O -1.72 2.99 -1.64; N 0.00 0.00 -3.84"}, "saddle of the hop": {"energy_over_the_lowest_site_eV": 0.15, "nearest_neighbours_A": "1 O at 2.26, 1 O at 2.27, 1 Ti at 2.93", "height_over_the_clean_slab's_outermost_atom_A": 1.77, "most_displaced_atom_of_the_slab": "Ti, by 0.15 Å", "adatom's_Bader_charge_e": 0.93, "adatom's_Hirshfeld_moment_muB": 0.0, "change_in_the_work_function_eV": -2.06, "adatom's_rough_share_of_the_motion_along_the_path": 0.98, "atoms_around_the_adatom_A": "Na 0.00 0.00 0.00; O 1.36 -0.57 -1.72; O -1.18 0.90 -1.72; Ti -0.35 -0.59 -2.85; O -1.19 -2.04 -1.73; O 1.37 2.39 -1.73; Ti 2.25 0.91 -2.73; Ti -0.35 2.41 -2.72; Ti 2.24 -2.06 -2.70; Ti -2.91 0.92 -2.70; N 0.53 0.93 -3.96; O 1.38 -3.55 -1.75"}, "other site 1": {"energy_over_the_lowest_site_eV": 0.106, "nearest_neighbours_A": "1 O at 2.36, 2 O at 2.37, 1 Ti at 2.82", "height_over_the_clean_slab's_outermost_atom_A": 1.72, "most_displaced_atom_of_the_slab": "Ti, by 0.18 Å", "adatom's_Bader_charge_e": 0.93, "adatom's_Hirshfeld_moment_muB": 0.0, "change_in_the_work_function_eV": -1.97, "atoms_around_the_adatom_A": "Na 0.00 0.00 0.00; O 1.68 0.00 -1.66; O -0.85 -1.46 -1.66; O -0.85 1.46 -1.66; Ti 0.00 0.00 -2.82; O 1.71 -2.97 -1.69; O 1.71 2.98 -1.69; O -3.44 0.00 -1.69; Ti 2.58 -1.48 -2.64; Ti -0.01 -2.98 -2.64; Ti 2.58 1.48 -2.64; Ti -2.58 -1.50 -2.65; Ti -0.01 2.98 -2.64; Ti -2.58 1.50 -2.64"}}, "clean_surface": {"work_function_eV": {"r²SCAN+rVV10": 5.64, "rev-vdW-DF2": 5.91, "RPBE": 5.61}, "top_layer's_d_band_centre_from_the_Fermi_level_eV": {"r²SCAN+rVV10": {"Ti": 0.68}}}, "free_atom": {"moment_muB": {"r²SCAN+rVV10": 1.0, "rev-vdW-DF2": 1.0, "RPBE": 1.0}}, "run_times": ["r²SCAN+rVV10 relaxation of a clean slab (108 atoms): 578 s on 16 vCPUs (AMD EPYC).", "search for sites and paths on the learned potential PET-MAD-S v1.6.0 (109 atoms): 102 s on 8 vCPUs (Intel Xeon).", "r²SCAN+rVV10 single points that steer the search in the DFT code, 2 runs (109 atoms): 11 to 32 s each on one H100.", "search for sites and paths on the learned potential PET-MAD-S v1.6.0, corrected to the DFT points so far, 2 runs (109 atoms): 120 to 247 s each on 8 vCPUs (AMD EPYC, Intel Xeon).", "r²SCAN+rVV10 points that settle a minimum, and its search for lower states, in the DFT code, 2 runs (109 atoms): 48 to 97 s each on one H100.", "r²SCAN+rVV10 points that settle a saddle, and its search for lower states, in the DFT code (109 atoms): 72 s on one H100.", "r²SCAN+rVV10 single point of a clean slab, with the search for lower states, in the DFT code (108 atoms): 621 s on 16 vCPUs (AMD EPYC).", "r²SCAN+rVV10 states of a free atom in the DFT code (1 atoms): 80 s on 8 vCPUs (Intel Xeon).", "r²SCAN+rVV10 single points for the adatom's vibrations in the DFT code, 2 runs (109 atoms): 25 to 27 s each on one H100.", "rev-vdW-DF2 relaxation of a clean slab, 2 runs (108 atoms): 31 to 286 s each on 16 vCPUs (AMD EPYC).", "rev-vdW-DF2 single point of a clean slab, with the search for lower states, in the DFT code (108 atoms): 261 s on 16 vCPUs (AMD EPYC).", "rev-vdW-DF2 states of a free atom in the DFT code (1 atoms): 24 s on 8 vCPUs (AMD EPYC).", "rev-vdW-DF2 points that settle a minimum, and its search for lower states, in the DFT code, 2 runs (109 atoms): 44 to 102 s each on one H100.", "rev-vdW-DF2 points that settle a saddle, and its search for lower states, in the DFT code (109 atoms): 36 s on one H100.", "RPBE relaxation of a clean slab, 2 runs (108 atoms): 24 to 261 s each on 16 vCPUs (AMD EPYC).", "RPBE single point of a clean slab, with the search for lower states, in the DFT code (108 atoms): 226 s on 16 vCPUs (AMD EPYC).", "RPBE states of a free atom in the DFT code (1 atoms): 34 s on 8 vCPUs (Intel Xeon).", "RPBE points that settle a minimum, and its search for lower states, in the DFT code, 2 runs (109 atoms): 30 to 72 s each on one H100.", "RPBE points that settle a saddle, and its search for lower states, in the DFT code (109 atoms): 40 s on one H100."]}